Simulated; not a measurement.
{"material": "amorphous As₂₉Ga₁₈S₅₃", "nominal_atomic_percent": {"As": 29.0, "Ga": 18.0, "S": 53.0}, "how_its_cells_were_made": "A learned potential (a NEP) cooled 6 melts of about 100 atoms (starting temperature 1200 K) at 0.7 K/ps, under 0.3 GPa, and another, PET-MAD, annealed them. VASP, in r²SCAN+rVV10 without spin, then relaxed each glass's atoms and volume at 0 K. The melts were cooled under a load, which was chosen to bring six trial glasses near their measured densities. So fast a quench leaves more disorder than a real glass has, and the composition may really crystallise or unmix.", "cell": "Number 2 of 6. One cell's values scatter about the glass's.", "atoms_in_the_cell": {"As": 30, "Ga": 18, "S": 54}, "structure": {"method": "A learned potential's quench, last relaxed in r²SCAN+rVV10 by our DFT code.", "cubic_cell_side_angstrom": 13.54, "positions_angstrom": {"As": [[3.67, 5.84, 3.76], [11.88, 11.27, 10.14], [6.94, 2.67, 7.03], [8.44, 8.53, 0.22], [8.87, 5.93, 8.58], [4.82, 9.59, 0.78], [8.92, 6.7, 11.94], [3.34, 13.24, 2.05], [8.38, 11.67, 11.97], [11.78, 11.96, 1.05], [9.63, 12.41, 2.3], [2.48, 10.97, 8.98], [7.24, 10.96, 8.5], [6.23, 8.62, 12.51], [2.86, 7.15, 12.6], [9.0, 0.65, 0.56], [0.47, 10.04, 5.67], [2.73, 2.07, 1.22], [2.89, 3.44, 3.75], [5.69, 5.71, 2.24], [7.46, 11.72, 6.17], [10.84, 13.24, 12.7], [10.74, 8.45, 3.06], [9.45, 1.33, 4.36], [9.38, 11.72, 9.61], [5.08, 5.5, 5.75], [12.23, 8.33, 5.16], [5.06, 10.82, 5.98], [12.34, 1.66, 12.41], [3.77, 11.4, 12.87]], "Ga": [[6.12, 2.45, 3.48], [12.83, 12.95, 4.17], [6.79, 3.57, 10.77], [7.47, 8.0, 6.5], [2.65, 8.04, 7.4], [12.33, 5.02, 3.76], [5.25, 1.31, 12.97], [3.16, 4.08, 8.75], [11.47, 0.14, 7.66], [11.87, 6.33, 1.14], [2.99, 3.81, 11.78], [4.22, 0.18, 7.91], [0.73, 2.01, 9.34], [0.52, 8.58, 10.61], [11.9, 7.59, 8.36], [13.46, 2.31, 5.6], [6.87, 9.75, 3.28], [9.83, 3.68, 12.9]], "S": [[3.87, 12.55, 9.81], [11.65, 3.01, 4.5], [2.93, 5.1, 0.02], [0.69, 7.52, 8.58], [13.4, 4.87, 1.78], [2.3, 8.83, 5.31], [4.74, 4.56, 10.38], [1.32, 4.15, 10.17], [3.16, 8.14, 1.09], [12.4, 0.31, 2.14], [10.92, 5.77, 12.65], [12.22, 8.53, 1.39], [1.37, 4.02, 5.25], [3.62, 12.52, 6.11], [4.97, 2.7, 1.3], [7.72, 4.77, 12.58], [8.25, 9.79, 5.17], [7.03, 7.56, 2.5], [6.47, 0.67, 7.89], [8.21, 3.62, 8.96], [9.86, 2.63, 1.32], [8.54, 6.01, 6.37], [10.71, 2.61, 11.15], [7.97, 10.97, 1.62], [4.38, 2.23, 4.9], [5.38, 7.71, 5.68], [5.17, 12.87, 0.64], [10.34, 6.21, 2.99], [11.07, 5.53, 8.79], [10.8, 13.1, 5.49], [1.46, 10.59, 11.02], [7.15, 4.44, 3.48], [6.33, 10.61, 11.47], [3.07, 1.58, 12.34], [9.64, 0.28, 8.99], [4.95, 10.78, 3.72], [0.06, 10.88, 3.64], [2.7, 1.98, 7.99], [9.6, 9.84, 12.27], [12.7, 11.79, 8.16], [7.27, 0.57, 3.89], [0.63, 7.22, 12.38], [11.77, 8.92, 10.29], [9.07, 2.57, 6.23], [0.04, 0.52, 10.86], [13.13, 6.37, 5.43], [7.56, 8.78, 8.63], [2.02, 11.96, 0.73], [3.27, 5.75, 7.22], [10.85, 8.82, 6.83], [6.82, 1.44, 11.44], [12.56, 2.21, 7.8], [3.86, 9.14, 8.94], [0.95, 0.41, 5.22]]}}, "density": {"method": "The volume that VASP's r²SCAN+rVV10 gave after the learned potential's quench.", "known_error": "It was about 4% under the measured density in 32 chalcogenide glasses and films.", "g_per_cm3": 3.5}, "thermal_conductivity": {"method": "Calculated by the harmonic theory of Allen and Feldman, in r²SCAN+rVV10 without spin, by our plane-wave PAW DFT code. That relaxed the cell's atoms again at its volume, to 0.003 eV/Å, and found its force constants by perturbation theory, at 420 eV and Γ. They were interpolated to 4×4×4 wavevectors, with the long-ranged forces of the Born charges. A mode's diffusivity sums its couplings to the others by the heat flux, and we gave that sum's delta function a Gaussian's standard deviation of 0.55 meV, which is four spacings of the lower half of the modes. The modes have Bose–Einstein statistics, and the structure is frozen at every temperature. Anharmonicity, the long free paths of sound waves, any electrons' heat and a film's interfaces are left out.", "known_error": "It usually reads low, and it failed its check on changes. For about 35 chalcogenide glasses and films at room temperature, it gave a median of about 0.75 of the measured value, and 0.6 to 1.15 for eight in ten. Most bulk selenides read about 0.7, as did Ge₂Sb₂Te₅, the best-measured film, while one laboratory's films and two Te-rich glasses mostly read high. It followed the changes among bulk Ge–Ga–Se glasses, but among like tellurides it did worse than assuming none. Other temperatures are unchecked, and many such glasses soften or crystallise below 600 K.", "at_300_k_w_per_m_k": 0.251, "along_x_y_and_z_at_300_k_w_per_m_k": [0.239, 0.28, 0.234], "by_temperature_w_per_m_k": {"100 K": 0.201, "150 K": 0.226, "200 K": 0.239, "250 K": 0.246, "300 K": 0.251, "400 K": 0.255, "500 K": 0.258, "600 K": 0.259}}, "dielectric_response": {"method": "Perturbation theory in r²SCAN+rVV10 by our DFT code, on one shifted k-point, with the ions' part from the harmonic modes at Γ. One soft mode can dominate that part in a cell.", "known_error": "These weren't checked against measurements, and defect levels in a quenched cell's gap can inflate them. In 99 chalcogenide cells the electronic constant was a median 6% above that of a method in VASP, and the static one 9%.", "electronic_dielectric_constant": 7.28, "static_dielectric_constant": 15.6, "mean_born_charges_e": {"As": 1.43, "Ga": 2.7, "S": -1.7}}, "run_times": ["r²SCAN+rVV10 relaxation, perturbation theory with a field and Allen–Feldman sums in our DFT code (102 atoms): 2,393 s on 16 vCPUs (AMD EPYC)."]}